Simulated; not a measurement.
{"formula": "La2AuZn3Al4", "space_group": "P-4m2", "property": "Bader charges", "method": {"name": "r²SCAN, with Bader's analysis of the density", "program": "our DFT code", "known_error": "In our tests on over 100 crystals, our DFT code's and VASP's mean charges of an element differed by 0.01 e in the median, and by about 0.3 e at most, in perchlorates, where our DFT code's match a calculation with all the electrons."}, "notes": ["Sites are numbered by element in the order of the structure's list, and are given only where an element's atoms differ by 0.05 e or more.", "A Bader charge is not an oxidation state: in a salt it's usually smaller, and in an alloy it also counts how the atoms share the space.", "Our own script averages the atoms' charges, and gives any maximum of the density on a bond between two like atoms of a non-metal or metalloid to those atoms.", "Electrons between the atoms, as in an electride, count as an atom's unless the density has a maximum there.", "The values leave out spin–orbit coupling."], "structure": {"cell": {"a": 4.331, "c": 10.725}, "sites": [["La", "2g", 0, 0.5, 0.2503], ["Au", "1a", 0, 0, 0], ["Zn", "1b", 0.5, 0.5, 0], ["Zn", "2g", 0, 0.5, 0.6352], ["Al", "1c", 0.5, 0.5, 0.5], ["Al", "1d", 0, 0, 0.5], ["Al", "2g", 0, 0.5, 0.8708]], "relaxed_in": "r²SCAN", "starting_structure": "a calculated one from the Alexandria database"}, "values": {"mean_charges_e": {"La": 1.45, "Au": -2.21, "Zn": -1.3, "Al": 0.8}, "charges_of_unlike_sites_e": {"Zn1": -0.75, "Zn2": -1.58, "Al1": 0.55, "Al2": 0.56, "Al3": 1.05}, "mean_basin_volumes_Å3": {"La": 23.0, "Au": 30.1, "Zn": 23.1, "Al": 14.0}}, "ground_state": {"method": "r²SCAN", "program": "our DFT code", "energy_above_hull_meV_per_atom": 32, "magnetic_order": "none"}, "run_times": {"this_property": ["Our DFT code, r²SCAN single point with Bader charges (10 atoms, 432 k-points): 49 s on 4 vCPUs (AMD EPYC)."]}}